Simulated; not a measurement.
{"formula": "Li5PSe4F2", "space_group": "Amm2", "property": "refractive index and optical absorption", "method": {"name": "r²SCAN by independent particles, moved to HSE06's gap, without excitons, local fields, phonons or spin–orbit coupling", "program": "dft", "known_error": "In our tests on 54 crystals with direct gaps over 1.2 eV, it missed the refractive index measured below the gap by 3% on average, while Abbe numbers were about a quarter too high, and absorption near the edge was often only half the measured."}, "notes": ["Local fields, which are strong in a molecule or a molecular ion, would lower the index most along its bonds, and can halve the birefringence.", "The onsets share the error of HSE06's gap. In our tests on 150 semiconductors to which it gave 1 to 4 eV, HSE06 missed the measured gap by 0.3 eV on average, and was up to about 1 eV too narrow in ionic ones.", "Coordinates of k are in the reciprocal axes of the conventional cell.", "The remaining notes are on the crystal's structure and ground state.", "The gap in r²SCAN is typically 20 to 30% too narrow, by our tests."], "structure": {"cell": {"a": 7.052, "b": 10.466, "c": 5.991}, "sites": [["Li", "2a", 0, 0, 0], ["Li", "8f", 0.2218, 0.1825, 0.3161], ["P", "2b", 0.5, 0, 0.8106], ["Se", "4c", 0.2313, 0, 0.6235], ["Se", "4e", 0.5, 0.1709, 0.0272], ["F", "4d", 0, 0.1483, 0.1713]], "relaxed_in": "r²SCAN", "starting_structure": "a calculated one, made by putting other elements into a structure from the Materials Project or the Crystallography Open Database and relaxing it with the learned potential PET-OMat"}, "values": {"refractive_index_at_long_wavelengths": 2.14, "electronic_permittivity": 4.58, "refractive_index_at_589_nm": 2.27, "refractive_index_at_589_nm_by_polarisation": {"along a": 2.36, "along b": 2.23, "along c": 2.21}, "birefringence_at_long_wavelengths": 0.087, "birefringence_at_589_nm": 0.148, "abbe_number": null, "onset_of_direct_absorption_at_1_per_μm_eV": 2.74, "onset_above_band_gap_eV": 0.55, "onset_of_direct_absorption_at_10_per_μm_eV": 3.41, "direct_absorption_at_589_nm_per_μm": 0, "efficiency_of_an_ideal_solar_cell_0.5_μm_thick_by_direct_absorption_percent": 7.4}, "ground_state": {"method": "r²SCAN", "program": "dft", "energy_above_hull_meV_per_atom": 70, "magnetic_order": "none"}, "notes_on_the_results": {"notes": ["Every transition is moved up by 0.57 eV, which makes the least direct gap 2.43 eV, as in HSE06. The band gap in HSE06 is 2.19 eV, and without phonons nothing is absorbed between the two.", "The transition across r²SCAN's least direct gap, at the zone-boundary point k = (0, 1, 0), is weak: its Kane energy 2|p|²/m is 0.01 eV, as a mean over polarisations (0.00 along a, 0.03 along b and 0.00 along c). The first transition at that point whose mean Kane energy is 1 eV or more lies 1.70 eV higher.", "Direct absorption that is under 1 per μm, but can still matter in a thick piece, begins at the least direct gap of 2.43 eV.", "Some polarisation reaches 1 per μm at 2.68 eV, and at 2.89 eV all of them do, a spread of 0.21 eV. By axis, it is first reached at 2.74 eV along a, 2.68 eV along b and 2.89 eV along c.", "Up to 9 eV, the mean ε₂, smoothed by 0.1 eV, has peaks of 6.0 at 5.6 eV and 7.2 at 7.8 eV.", "The mean index rises by 0.1423 from 656 to 486 nm, for an Abbe number of 8.9, which doesn't count, since the crystal absorbs at or near those wavelengths.", "Sunlight (AM1.5G) offers 10.8 mA/cm² above the band gap of 2.19 eV, of which a film 500 nm thick on a mirror, with no reflection at its front, absorbs 4.3 by direct transitions. With only the radiative loss of a perfect absorber with that gap, a film's efficiency would be 7.4%."]}, "run_times": {"this_property": ["HSE06 single point with band energies (12 atoms, 48 k-points, bands at 2 k-points): 13 s on 16 vCPUs (AMD EPYC).", "r²SCAN single point with independent-particle optics (12 atoms, 72 k-points, 36-point k-mesh for the optics, 93 bands, k·p interpolation between the k-points): 65 s on 4 vCPUs (Intel Xeon).", "r²SCAN single point with independent-particle optics (12 atoms, 72 k-points, 1 k-point for the optics, 20 empty bands): 27 s on 4 vCPUs (Intel Xeon).", "Together these used 9.6 vCPU-minutes."]}}